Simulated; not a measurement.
{"what": "The passage of one Ta atom through monolayer h-BN with a 21.8° tilt boundary of pentagons and heptagons, with N–N bonds.", "series": ["Metals through monolayer h-BN with a 21.8° tilt boundary of pentagons and heptagons, with N–N bonds (the metal changes)", "Ta through openings in monolayer h-BN (the opening changes)"], "method": "Plane-wave PAW DFT in our DFT code, with a smooth cutoff about 510 eV, Gaussian smearing of 0.01 eV, a dipole correction and a search for lower electronic states at each minimum and top. Structures, and every value that names no other method, are from r²SCAN+rVV10 on Γ alone, at its own lattice constant. The values of HSE06+rVV10, rev-vdW-DF2, RPBE are single points at those structures, and not their own minima or saddles. HSE06's rVV10 has our DFT code's own fitted damping. RPBE has no dispersion. The periodic cell is neutral, with one guest, and the sheet free-standing, with no substrate, metal film or field. Energies are static, with no zero-point or thermal terms, and with collinear spin and no spin–orbit coupling.", "search": "The learned potential PET-MAD-S 1.6 proposed the structures: it dropped the atom on up to ten spots of each face (or of one, where they're alike) and put it at 16 random places in the sheet, all within 2.3 Å of the defect's middle, and relaxed 7 ways through, of which 1 had its minima relaxed in DFT. The minima and tops given here were then relaxed in r²SCAN+rVV10, with every atom free and the cell fixed, the tops by a climbing elastic band. The atom was also dropped into the widest channel in r²SCAN+rVV10 itself. The path is the lowest over all those hops, which may be joined through copies by symmetry. Hops that looked far lower than the highest weren't climbed. No path was tried on which the atom stays behind in place of one of the sheet's, so a lower route may exist.", "lab_check": "The barriers are unchecked, as we found no measured one for a metal's passage through a known opening. Against related measurements, mostly on supported sheets or bulk crystals, r²SCAN+rVV10 missed two of our marks. Taking a top under the free atom's energy plus 0.3 eV as passable, it gave 4 of 5 reported outcomes (3 of them inferred with DFT's help), but not the only one that was blocked, Au at bilayer silica. For K on graphene it gave a binding 46% (0.46 eV) stronger, and a height just over 7% lower, than those on graphite, against marks of 25% and 7%. It met our marks on 6 bond lengths in graphene's holes (1.2% off on average; 4 are EXAFS fits of N-doped carbon powders) and on adatoms' sites and magnetism (5 of 6 right, but not Co's site).", "known_errors": "The search can miss a lower path or minimum. A second one, with other random starts and twice the effort, moved 5 of 58 random cases' barriers by over 0.1 eV: one down by 0.4 eV (53%), and four up by 8 to 14%. Another learned potential led DFT to a barrier over 0.1 eV lower in 2 of 27 (by 4 to 5%), and to such a deeper minimum in 1 of 28 (by 7% of its binding). Cells about twice as large moved 10 barriers by 0.05 eV on average (1.5% of their mean, but 45% of the smallest), and their binding energies by up to 7%, though the cases that depend most on the k-mesh weren't among them. In 4 cases VASP, on the same structures, differed by up to 0.02 eV in the barrier (at most 8%) and up to 0.13 eV in the binding energy (29% of that one).", "definitions": "A minimum counts if the guest has pulled none of the sheet's atoms from its place and lies within 3.1 Å of the defect's axis, or else only where no other was found. A landing is the lowest such one that an atom dropped from that side relaxed into, which can lie within the sheet, or at which the proposed paths stopped at over 0.5 Å from the middle on that side, if the way from there has the same top. A barrier is the path's top over that landing, so it leaves out the energy to get away again afterwards. The binding energy is the free atom's and the empty sheet's, less that of the deepest minimum that counts, which needn't lie on the path. A height is over the sheet's middle plane, as that lies about the atom. The solid metal is bcc Ta.", "empty_sheet": {"cell": "B48N48", "unstrained_lattice_constant_A": 2.499, "faces_are_alike": false, "widest_straight_channel_radius_to_the_nuclei_A": 1.58, "buckling_A": 2.12, "cell_moment_muB": {"r²SCAN+rVV10": 0.0, "HSE06+rVV10": 0.0, "rev-vdW-DF2": 0.0, "RPBE": 0.0}, "highest_filled_and_lowest_empty_level_from_the_upper_vacuum_eV": {"r²SCAN+rVV10": [-5.38, -2.06], "HSE06+rVV10": [-5.95, -1.81]}, "about": "The cell holds two opposed boundaries, 9.7 Å apart, and its sides were relaxed before the guest came. The second has the other element's like bonds, and the levels can be its."}, "free_atom_moment_muB": {"r²SCAN+rVV10": 3.0, "HSE06+rVV10": 3.0, "rev-vdW-DF2": 3.0, "RPBE": 3.0}, "outcome": "A trap lies on the path, out of which the atom has to climb about 4.1 eV in r²SCAN+rVV10, more than the barrier from above. On the way from below the atom meets a trap, out of which it has to climb about 4.8 eV in r²SCAN+rVV10, more than the barrier from that side.", "energies": {"barrier_from_above_eV": {"r²SCAN+rVV10": 0.95, "HSE06+rVV10": 1.09, "rev-vdW-DF2": 0.92, "RPBE": 1.02}, "binding_energy_eV": {"r²SCAN+rVV10": 4.9, "HSE06+rVV10": 4.41, "rev-vdW-DF2": 4.88, "RPBE": 4.64}, "top_over_the_free_atom_eV": {"r²SCAN+rVV10": -0.08, "HSE06+rVV10": 0.19, "rev-vdW-DF2": -0.03, "RPBE": 0.73}, "top_over_the_deepest_minimum_eV": {"r²SCAN+rVV10": 4.82, "HSE06+rVV10": 4.61, "rev-vdW-DF2": 4.85, "RPBE": 5.37}, "deepest_minimum_over_the_solid_metal_eV": {"r²SCAN+rVV10": 3.41}, "top_over_the_solid_metal_eV": {"r²SCAN+rVV10": 8.23}, "deepest_minimum_over_an_adatom_on_the_perfect_sheet_eV": {"r²SCAN+rVV10": -4.1, "HSE06+rVV10": -3.73, "rev-vdW-DF2": -4.22, "RPBE": -4.54}, "top_over_an_adatom_on_the_perfect_sheet_eV": {"r²SCAN+rVV10": 0.73, "HSE06+rVV10": 0.87, "rev-vdW-DF2": 0.63, "RPBE": 0.83}}, "landing_from_above": {"height_A": 1.92, "nearest_neighbours_A": {"B": [2.23, 2.49, 2.5], "N": [2.37, 2.39, 2.42]}, "guest_hirshfeld_moment_muB": 2.54, "guest_bader_charge_e": 0.51, "largest_move_of_a_sheet_atom_A": 0.33, "cell_moment_muB": {"r²SCAN+rVV10": 3.0, "HSE06+rVV10": 3.0, "rev-vdW-DF2": 3.0, "RPBE": 3.0}, "highest_filled_and_lowest_empty_level_from_the_upper_vacuum_eV": {"r²SCAN+rVV10": [-3.88, -2.47], "HSE06+rVV10": [-4.24, -2.33]}}, "landing_from_below": {"height_A": -2.0, "nearest_neighbours_A": {"N": [2.27, 2.32], "B": [2.3, 2.4]}, "guest_hirshfeld_moment_muB": 2.6, "guest_bader_charge_e": 0.57, "largest_move_of_a_sheet_atom_A": 0.44, "cell_moment_muB": {"r²SCAN+rVV10": 3.0, "HSE06+rVV10": 3.0, "rev-vdW-DF2": 3.0, "RPBE": 3.0}, "highest_filled_and_lowest_empty_level_from_the_upper_vacuum_eV": {"r²SCAN+rVV10": [-3.97, -2.66], "HSE06+rVV10": [-4.41, -2.38]}}, "deepest_minimum": {"height_A": 1.29, "nearest_neighbours_A": {"N": [1.94, 2.05, 2.06], "B": [2.22, 2.35]}, "guest_hirshfeld_moment_muB": 0.92, "guest_bader_charge_e": 1.8, "sheet_bonds_opened": ["N–N from 1.43 to 2.59 Å", "B–N from 1.48 to 2.74 Å"], "largest_move_of_a_sheet_atom_A": 3.17, "cell_moment_muB": {"r²SCAN+rVV10": 1.0, "HSE06+rVV10": 1.0, "rev-vdW-DF2": 1.0, "RPBE": 1.0}, "highest_filled_and_lowest_empty_level_from_the_upper_vacuum_eV": {"r²SCAN+rVV10": [-4.4, -2.63], "HSE06+rVV10": [-4.85, -2.42]}}, "top_of_the_path": {"height_A": 1.71, "nearest_neighbours_A": {"N": [2.17, 2.2, 2.52], "B": [2.26, 2.56, 2.67]}, "guest_hirshfeld_moment_muB": 2.37, "guest_bader_charge_e": 0.68, "largest_move_of_a_sheet_atom_A": 0.85, "cell_moment_muB": {"r²SCAN+rVV10": 3.0, "HSE06+rVV10": 3.0, "rev-vdW-DF2": 3.0, "RPBE": 3.0}, "highest_filled_and_lowest_empty_level_from_the_upper_vacuum_eV": {"r²SCAN+rVV10": [-3.63, -2.51], "HSE06+rVV10": [-3.95, -2.17]}, "energy_of_bending_the_sheet_alone_eV": 1.82}, "path": {"about": "From above to below, in r²SCAN+rVV10. Energies count from the landing from above, and the images' include the smearing's entropy.", "steps": [{"minimum_eV": 0.0, "height_A": 1.92, "nearest_neighbours_A": {"B": [2.23, 2.49, 2.5], "N": [2.37, 2.39, 2.42]}}, {"hop": "climbed", "top_eV": 0.3, "images_height_A": [1.92, 2.13, 2.37, 2.22, 2.2, 2.29], "images_eV": [0.0, 0.19, 0.23, 0.3, 0.29, 0.1], "images_cell_moment_muB": [3.0, 3.0, 3.0, 3.0, 3.0, 5.0]}, {"minimum_eV": 0.1, "height_A": 2.29, "nearest_neighbours_A": {"N": [2.28], "B": [2.64, 2.74]}}, {"hop": "climbed", "top_eV": 0.95, "images_height_A": [2.29, 1.71, 0.99, 1.04, 1.22, 1.31, 1.37, 1.28, 1.29], "images_eV": [0.1, 0.95, -2.68, -2.74, -2.82, -3.22, -3.69, -3.86, -3.88], "images_cell_moment_muB": [5.0, 3.0, 1.0, 1.0, 1.0, 1.0, 1.0, 1.0, 1.0]}, {"minimum_eV": -3.88, "height_A": 1.29, "nearest_neighbours_A": {"N": [1.94, 2.05, 2.06], "B": [2.22, 2.35]}}, {"hop": "climbed", "top_eV": -2.17, "images_height_A": [1.29, 1.26, 1.13, 1.01, 0.85, -0.31, -1.32, -1.37, -1.28], "images_eV": [-3.88, -3.76, -3.48, -3.26, -3.23, -2.17, -3.27, -3.69, -3.88], "images_cell_moment_muB": [1.0, 1.0, 1.0, 1.0, 1.0, 1.0, 1.0, 1.0, 1.0]}, {"minimum_eV": -3.88, "height_A": -1.28, "nearest_neighbours_A": {"N": [1.94, 2.05, 2.06], "B": [2.22, 2.35]}}, {"hop": "climbed", "top_eV": 0.26, "images_height_A": [-1.28, -1.38, -1.52, -1.61, -1.92, -2.0], "images_eV": [-3.88, -3.8, -3.06, -2.9, 0.26, -0.19], "images_cell_moment_muB": [1.0, 1.0, 1.0, 1.0, 3.0, 3.0]}, {"minimum_eV": -0.19, "height_A": -2.0, "nearest_neighbours_A": {"N": [2.27, 2.32], "B": [2.3, 2.4]}}], "crosses_this_far_from_the_axis_A": 0.3}, "structures": {"about": "Cartesian positions in Å, from r²SCAN+rVV10, of the guest and of 24 of the sheet's atoms about its way.", "cell": [[13.253, 0.0, 0.0], [0.0, 19.338, 0.0], [0.0, 0.0, 14.0]], "empty": ["N -3.33 2.40 -0.68", "B -2.83 1.11 -0.91", "N -1.46 0.71 -0.86", "N 0.97 1.36 -0.62", "B -0.44 1.68 -0.63", "B -0.01 4.13 -0.19", "N -0.94 3.06 -0.43", "B -2.35 3.40 -0.40", "N 1.41 3.86 -0.24", "B 1.88 2.52 -0.53", "B 3.79 -1.11 -0.91", "N 3.30 2.40 -0.68", "N -0.94 -3.06 -0.43", "N 2.93 0.00 -1.04", "B 3.79 1.11 -0.91", "N -1.46 -0.71 -0.86", "B -0.44 -1.68 -0.63", "N 0.97 -1.36 -0.62", "B 1.54 0.00 -0.78", "B 1.88 -2.52 -0.53", "N 3.30 -2.40 -0.68", "N -3.33 -2.40 -0.68", "B -2.83 -1.11 -0.91", "N -3.70 0.00 -1.04"], "landing_from_above": ["Ta -1.96 1.57 1.28", "N -3.32 2.36 -0.57", "B -2.84 1.10 -1.01", "N -1.47 0.71 -0.87", "N 1.01 1.34 -0.57", "B -0.41 1.60 -0.32", "B 0.00 4.12 -0.08", "N -0.95 3.04 -0.31", "B -2.35 3.42 -0.35", "N 1.40 3.83 -0.15", "B 1.88 2.50 -0.48", "B 3.80 -1.10 -0.96", "N 3.31 2.39 -0.68", "N -0.94 -3.05 -0.45", "N 2.94 0.00 -1.10", "B 3.80 1.11 -0.95", "N -1.48 -0.72 -0.89", "B -0.44 -1.68 -0.64", "N 0.97 -1.36 -0.64", "B 1.55 0.00 -0.79", "B 1.88 -2.52 -0.55", "N 3.30 -2.39 -0.71", "N -3.33 -2.40 -0.75", "B -2.85 -1.11 -1.01", "N -3.71 0.00 -1.20"], "landing_from_below": ["Ta 0.08 0.91 -2.77", "N -3.32 2.39 -0.76", "B -2.83 1.12 -1.06", "N -1.41 0.71 -1.07", "N 0.95 1.38 -0.67", "B -0.44 1.72 -0.57", "B 0.00 4.13 -0.10", "N -0.95 3.06 -0.34", "B -2.36 3.40 -0.39", "N 1.41 3.84 -0.19", "B 1.88 2.53 -0.55", "B 3.78 -1.11 -1.05", "N 3.29 2.39 -0.75", "N -0.94 -3.05 -0.34", "N 2.94 -0.01 -1.29", "B 3.78 1.09 -1.04", "N -1.46 -0.72 -0.84", "B -0.42 -1.70 -0.62", "N 0.97 -1.40 -0.71", "B 1.47 -0.04 -1.21", "B 1.88 -2.53 -0.58", "N 3.31 -2.40 -0.78", "N -3.32 -2.37 -0.56", "B -2.83 -1.10 -0.88", "N -3.69 0.00 -1.11"], "deepest_minimum": ["Ta -0.10 0.23 2.63", "N -3.37 2.46 0.95", "B -2.86 1.26 1.54", "N -1.61 1.38 2.23", "N 0.76 2.03 2.13", "B -0.63 2.37 1.84", "B -0.05 4.38 0.63", "N -1.05 3.46 1.05", "B -2.45 3.56 0.71", "N 1.36 4.07 0.83", "B 1.79 2.80 1.43", "B 3.78 -1.14 0.69", "N 3.22 2.45 1.23", "N -0.90 -3.26 0.38", "N 2.87 -0.10 1.06", "B 3.69 1.09 1.15", "N -1.26 -1.12 1.62", "B -0.39 -2.04 0.95", "N 1.03 -1.75 0.82", "B 1.49 -0.46 1.25", "B 1.95 -2.73 0.35", "N 3.35 -2.44 0.35", "N -3.24 -2.39 0.68", "B -2.69 -1.17 1.25", "N -3.56 0.00 1.32"], "top_of_the_path": ["Ta -0.06 0.15 1.15", "N -3.32 2.41 -0.60", "B -2.83 1.13 -0.39", "N -1.42 0.83 -0.44", "N 0.94 1.44 -0.77", "B -0.43 1.83 -0.76", "B 0.00 4.25 -0.51", "N -0.95 3.19 -0.74", "B -2.36 3.48 -0.60", "N 1.41 3.94 -0.52", "B 1.88 2.59 -0.67", "B 3.79 -1.11 -0.70", "N 3.30 2.41 -0.66", "N -0.95 -3.17 -0.56", "N 2.94 0.00 -0.70", "B 3.79 1.10 -0.71", "N -1.41 -0.81 -0.25", "B -0.43 -1.82 -0.62", "N 0.94 -1.44 -0.74", "B 1.52 0.00 -0.48", "B 1.88 -2.59 -0.63", "N 3.30 -2.42 -0.64", "N -3.32 -2.39 -0.36", "B -2.82 -1.10 -0.23", "N -3.66 0.02 -0.19"]}, "run_times": ["relaxation with r²SCAN+rVV10 in our DFT code (2 atoms): 4 s on 8 vCPUs (AMD EPYC).", "starting structures, relaxed by the learned potential PET-MAD-S 1.6 (96 atoms): 104 s on 4 vCPUs (AMD EPYC).", "relaxation with r²SCAN+rVV10 in our DFT code (96 atoms): 42 s on 16 vCPUs (AMD EPYC).", "r²SCAN+rVV10 relaxations in our DFT code, with searches for lower electronic states, 16 runs (96 to 97 atoms): 32 to 2,604 s each on 16 vCPUs (AMD EPYC, Intel Xeon).", "a search for resting places and paths, by the learned potential PET-MAD-S 1.6 (97 atoms): 2,286 s on 8 vCPUs (AMD EPYC).", "r²SCAN+rVV10 climbing elastic band in our DFT code, with a search for lower electronic states at its top, 4 runs (97 atoms): 1,590 to 6,136 s each on 16 vCPUs (AMD EPYC, AMD EPYC 9755, Intel Xeon).", "single points in our DFT code, with searches for lower electronic states, by r²SCAN+rVV10, rev-vdW-DF2, RPBE, 6 runs (1 to 97 atoms): 68 to 505 s each on 16 vCPUs (AMD EPYC, Intel Xeon).", "HSE06+rVV10 single point in our DFT code, started from r²SCAN+rVV10's, with searches for lower electronic states, 4 runs (97 atoms): 469 to 1,202 s each on 16 vCPUs (AMD EPYC, Intel Xeon).", "single points in our DFT code, with searches for lower electronic states, by r²SCAN+rVV10 (96 atoms): 35 s on 16 vCPUs (AMD EPYC).", "HSE06+rVV10 single point in our DFT code, started from r²SCAN+rVV10's, with searches for lower electronic states, 2 runs (1 to 96 atoms): 18 to 21 s each on one H200.", "r²SCAN+rVV10 relaxation of the solid metal in our DFT code (1 atoms): 22 s on 8 vCPUs (AMD EPYC)."]}